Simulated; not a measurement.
{"formula": "Y6WO12", "space_group": "R-3", "property": "core-level shift in X-ray photoemission", "of": {"line": "O 1s", "reference": "IrO₂, in space group 136"}, "method": {"name": "r²SCAN without spin–orbit coupling, with a core electron taken out of one atom in a supercell of 38 atoms, and the valence electrons relaxed (ΔSCF). Our own script subtracts the reference crystal's result", "program": "VASP 6.6.1, with our DFT code and pydefect 0.10.1 for a charged supercell's images", "known_error": "In our tests on 16 lines of oxides with a gap, 11 shifts were 0.4 to 1.5 eV above the measured ones, by 1.1 on average, and the others, which were Ti's and those of the narrow-gap Bi₂O₂Se, were up to 0.8 below them."}, "notes": ["The hole leaves the supercell charged. The screening part includes a correction of +0.61 eV for its periodic images, with the electrons' permittivity of 4.1 to 4.3 that our DFT code gives in r²SCAN.", "Counted from the valence band's top, as the known error's measurements of such crystals are too, a shift tells as much of that top as of the atom's charge. Counted from the Fermi level, as most spectra are, the line would lie higher by up to that top's real distance from the conduction band. The top is r²SCAN's, whose error differs between kinds of state, so a small shift between two crystals with unlike tops may be the functional's.", "The sites of O are numbered as the structure lists them, and a value without a site is the mean over its atoms.", "A positive shift is a higher binding energy than the reference's. The initial-state part is from the level's depth in the ground state, and the screening part is positive where the hole is screened less well than in the reference. Satellites, vibrations and surfaces are left out.", "The level's depth is from the crystal's own cell, and the screening part from two runs of the supercell with the same settings, with the hole and without. There the hole's atom is a species of its own, and the others may have softer PAW files.", "The reference was calculated at its measured structure.", "The remaining notes are on the crystal's structure and ground state.", "In a wide-gap oxide of Ti, V, Nb, Ta, Mo or W, the gap in r²SCAN is typically 0 to 15% below the measured edge of absorption, by our tests."], "values": {"binding_energy_from_the_valence_band_top_eV": 527.71, "binding_energy_shift_eV": -2.29, "initial_state_part_eV": -3.84, "screening_part_eV": 1.55, "binding_energy_from_the_valence_band_top_by_site_eV": {"O1": 527.38, "O2": 528.04}, "binding_energy_shift_by_site_eV": {"O1": -2.62, "O2": -1.96}, "initial_state_part_by_site_eV": {"O1": -4.32, "O2": -3.36}, "screening_part_by_site_eV": {"O1": 1.7, "O2": 1.4}, "counted_from": "the valence band's top", "reference_counted_from": "the Fermi level"}, "structure": {"cell": {"a": 9.762, "c": 9.324}, "sites": [["Y", "18f", 0.0419, 0.2545, 0.6439], ["W", "3a", 0, 0, 0], ["O", "18f", 0.0318, 0.2234, 0.4002], ["O", "18f", 0.0374, 0.1824, 0.8878]], "relaxed_in": "r²SCAN", "starting_structure": "a measured one from the Crystallography Open Database"}, "ground_state": {"method": "r²SCAN", "program": "our DFT code", "energy_above_hull_meV_per_atom": 0, "magnetic_order": "none"}, "run_times": {"this_property": ["Our DFT code, r²SCAN DFPT permittivity and Born charges with their ground state (19 atoms, 54 k-points, 54-point k-mesh for the density and further k-points of its own for the field's response): 11 s on 16 vCPUs (AMD EPYC).", "pydefect, image-charge correction: 2 s on 4 vCPUs (Intel Xeon).", "Its runs, timed or not, include those on its reference."]}}